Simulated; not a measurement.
{"step": "CF2C(O)CC(CF)O* → CC(O)CC(CF2)O* + F*", "face": "η₂-CuAl(001)", "about": "Part of a network of reactions for the thermal atomic layer deposition of CuAl on itself. The slab was cut from the crystal at rev-vdW-DF2's lattice (a = 12.064, b = 4.085, c = 6.914 Å), and is 11.3 Å thick, with its lowest 70% of atoms held and Al and Cu outermost. That cell is monoclinic, with β = 124.9°. In rev-vdW-DF2 it had the lowest surface energy of 43 endings of 6 low-index faces that aren't polar, each in its smallest cell, at chemical potentials midway between those of the film's equilibria with its two neighbouring solids. In rev-vdW-DF2's tests of this slab with Cl, CO and an adatom, a finer k-mesh than the energies' moved an energy of adsorption by up to 0.02 eV (1.6%), a wider cell (where the site was the same) by 0.01 eV (1.1%), and more held layers by 0.05 eV (3.6%), where the percentages are of those energies' mean size. The film is taken to be this form of the crystal, though it may grow in another, or be amorphous.", "method": "Plane-wave PAW DFT in our DFT code. rev-vdW-DF2 made the structures and vibrations, from starts that learned potentials proposed, and r²SCAN+rVV10, optB88-vdW and RPBE are single points on those structures. optB88-vdW is close kin to rev-vdW-DF2, so their agreement shows little, and RPBE has no dispersion, so it binds large fragments too weakly. A star marks what is adsorbed. Each fragment is alone in its cell on a clean face, where a film that grows is crowded and rough. Energies are electronic, with no zero-point energy unless they say so. The slab is Al72Cu66, with its lowest 96 atoms held, in a cell of 1.48 nm² by 30 Å, with a dipole correction. Its k-mesh is 2×2 shifted for structures and 3×3 shifted for energies, which are extrapolated from a Gaussian smearing of 0.2 eV. Each energy had a search for lower electronic states. rev-vdW-DF2's also tested for a magnet, and the other methods have spin only where it found one. Wavenumbers are with the slab held still, so by the reduced mass the stretch of a bond to one of its atoms is too low, by up to about half where that atom is much the lighter. Reactants and products are each at their lowest found, and apart, from runs that aren't among those timed here. Atoms count as bonded within 1.22 times the sum of their covalent radii plus 0.1 Å, and hollows of different stacking aren't told apart.", "search": "The learned potential PET-MAD began 18 scans and 40 guesses with the bonds half made, and refined the lowest, which it also tried at 24 other places. Another learned potential climbed from 32 copies of the lowest tops. DFT tried 4 of the lowest paths, and a lower one may exist. Moves between sites and conformers are taken to be faster than the step. One calculator jumped between all these structures, which is the likely cause of any warning on its trajectory's energy.", "known_errors": ["Against 15 barriers of small molecules on Ru, Rh, Ir and NiAl, derived from measurements (three are those of functionals that match molecular beams, one of them RPBE), the mean absolute error was 0.41 eV (46% of the mean size) in rev-vdW-DF2, 0.50 (55%) in r²SCAN+rVV10, 0.35 (39%) in optB88-vdW and 0.16 (18%) in RPBE. On average rev-vdW-DF2 put the 7 from the gas 0.56 eV (77%) too low, the 5 splittings on the surface 0.29 eV (31%) too low and the 3 recombinations 0.28 eV (22%) too high. In rev-vdW-DF2, 29 differences between them of over 0.2 eV (0.87 on average) were 58% off, and 86% had the right sign. So rev-vdW-DF2 missed our pass mark (0.2 eV and 25%, with differences under 50% off and 85% right in sign). RPBE met it. Trends between faces are barely tested. No measured case had a halogen, a precursor or a large ligand, or was on Mo or a silicide.", "A random 162 steps were searched again on PET-MAD alone, about three times as hard and from another seed. In rev-vdW-DF2 its top was over 0.1 eV lower (about 14% of a typical barrier) in 24, and that much higher in 11. Only 10 of the lower ones were converged saddles that lead to the products, and those were at most 0.5 eV lower.", "As a test of the program alone, VASP made r²SCAN+rVV10 single points on the same structures for 1099 steps of smaller fragments without spin. Its barriers differed from our DFT code's by a mean 0.004 eV (0.6% of their mean size), and by at most 0.03."], "outcome": "On the lowest proposed path DFT found no saddle, and its start relaxed straight to the products. The top is no stationary point: DFT relaxed it with its reacting coordinates held where PET-MAD's path was highest, and with springs on any other bond within the adsorbate that was about to part.", "top_above_the_reactants_eV": {"r²SCAN+rVV10": -0.05, "optB88-vdW": 0.04, "RPBE": 0.37}, "reaction_energy_eV": {"rev-vdW-DF2": -2.36, "r²SCAN+rVV10": -2.47, "optB88-vdW": -2.43, "RPBE": -2.35, "range": "0.12 eV, 5% of their mean size (0.11 eV without RPBE)", "signs": "agree"}, "rates": {"about": "By transition-state theory, at kT/h over the highest in free energy of the top and the two sides, with no tunnelling, diffusion or count of equivalent paths. Where two fragments meet, a constant is per site, and is to be multiplied by both coverages. The adsorbate's atoms vibrate harmonically on a rigid slab, with imaginary modes and those under 50 cm⁻¹ raised to that, which understates the entropy of what is loosely bound.", "°C": [200, 300, 400], "forward": {"rev-vdW-DF2_zero_point_change_to_the_top_eV": -0.07, "rev-vdW-DF2_prefactor_over_the_top_at_300_°C_per_s": "1.1e+12", "log10_rate_constant_per_s": {"rev-vdW-DF2": [12.2, 12.2, 12.2], "r²SCAN+rVV10": [13.0, 13.1, 12.9], "optB88-vdW": [12.3, 12.3, 12.3], "RPBE": [8.8, 9.4, 9.9], "range": [4.2, 3.7, 3.0], "range_without_RPBE": [0.8, 0.9, 0.7]}}, "backward": {"rev-vdW-DF2_zero_point_change_to_the_top_eV": -0.06, "rev-vdW-DF2_prefactor_over_the_top_at_300_°C_per_s": "7.3e+11", "log10_rate_constant_per_s": {"rev-vdW-DF2": [-13.3, -8.9, -5.8], "r²SCAN+rVV10": [-13.6, -9.0, -5.8], "optB88-vdW": [-13.9, -9.4, -6.2], "RPBE": [-16.4, -11.5, -8.0], "range": [3.1, 2.6, 2.2], "range_without_RPBE": [0.6, 0.5, 0.4]}}}, "in_rev-vdW-DF2": {"apart": {"CF2C(O)CC(CF)O*": "O to 1 Al (×2); C to 1 Al and 1 Cu; C to 1 Al", "CC(O)CC(CF2)O*": "C to 2 Al and 2 Cu; C to 2 Al; O to 1 Al (×2); C to 1 Al", "F*": "F to 1 Al"}, "along_the_path": {"top": {"eV_against_the_top_on_the_structures_mesh": 0.0, "parting_C3–F4_Å": 1.63, "bonded": "O to 1 Al (×2); C to 1 Al and 1 Cu (×3); F to 1 Al; C to 1 Al"}, "after": {"eV_against_the_top_on_the_structures_mesh": -1.63, "parting_C3–F4_Å": 3.88, "bonded": "O to 1 Al (×2); C to 1 Cu; C to 2 Al and 1 Cu; F to 1 Al; C to 1 Al (×2)"}}, "at_the_top": {"bonds_to_the_slab_Å": {"O1–Al(s)": [1.83], "C2–Cu(s)": [2.2], "C2–Al(s)": [2.51], "C3–Al(s)": [2.0], "C3–Cu(s)": [2.29], "F4–Al(s)": [1.94], "C5–Al(s)": [2.06], "C5–Cu(s)": [2.16], "O7–Al(s)": [1.83], "C8–Al(s)": [2.14]}, "own_bonds_Å": {"O1–C2": 1.35, "C2–C3": 1.42, "C3–F4": 1.63, "C2–C5": 1.49, "C5–C6": 1.42, "C6–O7": 1.33, "C6–C8": 1.47, "C8–F9": 1.38, "C8–F10": 1.37}, "bader_charge_e": -3.85, "bader_charges_e": {"O1": -1.27, "C2": 0.57, "C3": -0.42, "F4": -0.72, "C5": -0.67, "C6": 0.65, "O7": -1.34, "C8": 0.65, "F9": -0.64, "F10": -0.64}, "work_function_eV": {"clean": 4.1, "with_it": 4.82}, "d_band_centre_of_the_bonded_atoms_when_clean_eV": -3.42, "largest_move_of_a_slab_atom_Å": 0.55, "wavenumbers_cm-1": "162i 73 105 140 169 175 190 244 275 297 308 323 376 382 427 443 507 522 607 631 666 715 780 937 1038 1073 1151 1232 1255 1329", "structure_Å": "O1 0.00 0.00 1.84; C2 -0.24 -1.32 1.74; C3 0.86 -2.16 1.41; F4 2.20 -1.26 1.61; C5 -1.68 -1.69 1.60; C6 -2.45 -2.84 1.92; O7 -3.75 -2.81 1.63; C8 -1.92 -4.19 2.15; F9 -0.76 -4.22 2.90; F10 -2.80 -5.07 2.72; Al(s) 0.06 0.54 0.09; Cu(s) -0.69 -2.07 -0.28; Al(s) 1.30 -3.61 0.11; Al(s) 3.43 -0.68 0.23; Al(s) -2.71 -0.53 0.25; Al(s) -4.79 -3.40 0.25; Al(s) -1.43 -4.56 0.10"}}, "notes": ["Whatever has over nine atoms other than H is in a wider cell than the rest. Each energy is taken against its own cell's clean slab.", "Another path has a saddle in rev-vdW-DF2, at +0.17 eV from this top.", "In r²SCAN+rVV10 the top lies below the reactants or the products, so the barrier is only the rise to the higher of those."], "run_times": ["a search for a fragment's poses with the learned potential PET-MAD (148 atoms): 1,337 s on 16 vCPUs (Intel Xeon).", "a search for a step's saddles with the learned potential PET-MAD (148 atoms): 2,729 s on 16 vCPUs (AMD EPYC).", "rev-vdW-DF2 search for a saddle and its ends in our DFT code, with the learned potential PET-MAD choosing the steps, 2 runs (148 atoms): 1,450 to 6,285 s each on 16 vCPUs (Intel Xeon).", "rev-vdW-DF2 relaxation of a slab in our DFT code (138 atoms): 83 s on 16 vCPUs (AMD EPYC).", "rev-vdW-DF2 single point on a slab in our DFT code, with a search for lower electronic states, 3 runs (138 to 148 atoms): 58 to 892 s each on 16 vCPUs (AMD EPYC, Intel Xeon).", "r²SCAN+rVV10 single point on a slab in our DFT code, with a search for lower electronic states, 2 runs (138 to 148 atoms): 311 to 1,081 s each on 16 vCPUs (AMD EPYC, Intel Xeon).", "optB88-vdW single point on a slab in our DFT code, with a search for lower electronic states, 2 runs (138 to 148 atoms): 229 to 238 s each on 16 vCPUs (Intel Xeon).", "RPBE single point on a slab in our DFT code, with a search for lower electronic states, 2 runs (138 to 148 atoms): 114 to 166 s each on 16 vCPUs (Intel Xeon).", "searches for saddles and their ends with a learned potential, and not DFT (148 atoms): 52 s on one shared H100.", "rev-vdW-DF2 force constants of an adsorbate by finite differences in our DFT code, 2 runs (148 atoms): 895 to 1,646 s each on 16 vCPUs (AMD EPYC, Intel Xeon)."]}